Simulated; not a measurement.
{"stack_from_the_bottom_up": "Ru(0001) | about 15 O atoms per nm² | NiAl(110)", "subject": "The electrical resistance and the adhesion of a join that holds foreign atoms, such as an etch, a precursor or the air leaves, as at the floor of a via in a chip's wiring.", "series": ["Ru(0001) | about 15 O atoms per nm² | another conductor (what changes is that conductor, and with it the match of the lattices)", "NiAl(110) | about 15 O atoms per nm² | another conductor (what changes is that conductor, and with it the match of the lattices)", "O between Ru(0001) and NiAl(110) (what changes is its amount)"], "method": {"structure": "Plane-wave PAW r²SCAN in our DFT code, at 0 K, with a smooth cutoff centred on 540 eV and no spin–orbit coupling. The slab has 153 atoms and 82 Å², with vacuum beyond it and a dipole correction. Its crystals share one plane lattice, at which each bulk was relaxed along the normal. Each lead's outer planes keep that bulk's spacing, and the upper ones move as one block. The rest was relaxed with 10 k-points in the plane and 0.2 eV of Gaussian smearing, with spin. The candidate forms were ranked without spin, and only the lowest few were tried with it.", "search": "The learned potentials PET-MAD-XS and PET-MAD proposed forms, in 2,700 relaxations and short anneals. Those varied each crystal's translation and twin, the foreign atoms' places, those of a compound's unlike atoms, and the number of each lead's atoms at its face (by whole formula units), which come from or go to its bulk. The first, independent searches ended 0.00, 0.05, 0.11 and 0.24 J/m² over PET-MAD's lowest, and others went on from their forms, so a lower one may well exist. r²SCAN relaxed 13 forms, and the lowest that kept both leads' crystals whole is given, whose start PET-MAD had put 0.03 J/m² over its own. The faces, their orientation and the repeat were chosen, and the foreign atoms were kept at the join and from forming a gas's molecules, so their loss wasn't tried.", "resistance": "Landauer transmission at zero bias between two semi-infinite perfect crystals, from plane-wave PAW DFT in our DFT code, in r²SCAN, PBEsol and LDA, all on one structure. The junction's potential comes from a slab of 288 atoms, with about 15 Å or more of each crystal, k-points that span 38 Å or more, a Gaussian smearing of 0.1 eV and no search for lower electronic states. Each crystal's potential comes from a bulk run of its own. The plane waves fade out smoothly around 540 eV in r²SCAN, 510 eV in PBEsol and 540 eV in LDA. The conductance per area, G, is averaged over the electrons' energies at 300 K, with the atoms at rest, and is summed over 58 inequivalent k-points in r²SCAN, on a fixed mesh of 14×8. With G₁ and G₂ the perfect crystals' ballistic conductances, the specific resistance is 1/G − (1/G₁ + 1/G₂)/2, a formula that takes the arriving electrons' directions to be randomised. G is both spins' sum, as if they mixed freely in the crystals. 1 fΩ m² is 10⁻¹⁵ Ω m².", "adhesion": "The work of separation is the least that was found for a cut at the join, with the foreign atoms free to take any place on either face, so a fast crack may need more. The leads' atoms only relax after each such move, though that can rebuild a face. None comes from or goes to the bulk on parting, so the faces keep any vacancies of the join. The potentials relaxed 1,663 partings, and r²SCAN their best 6. Those came from two independent searches, whose works differed by 0.04 J/m² (1.6%). They tried other places for the foreign atoms only in cuts that ran among them or within about a plane of the nearest, though then from any depth, and only relaxed the other cuts. Each half keeps the stack's plane lattice, and was shaken and relaxed by r²SCAN, with no other search for reconstructions. The energies are single points with 22 k-points and 0.15 eV of smearing, extrapolated to none, each with a search for lower electronic states, which tries other magnetic orders in r²SCAN only. PBEsol and RPBE use r²SCAN's structures, scaled evenly to their own mean volume of the two leads."}, "checks_and_errors": {"resistance": "This method missed its lab check. On sharp joins of 27 pairs of elemental metals, the main method differed from the resistances measured in cold, mostly sputtered multilayers by a factor of 1.8 on average, with 16 too high, and several off by over threefold. A magnet counted by a quarter of the sum of its two spins' resistances. Without the 4 pairs that mix most in those samples the mean factor was 1.6. Where two pairs' measurements differ by over 75%, it ordered them rightly 83% of the time. Through a layer of h-BN it was many orders of magnitude under the one measurement, whose transferred sheet may not have been in clean contact. We found no usable measurement for a conducting liner, a residue or a compound's join. As a second code, SIESTA with TBtrans repeated 88 of our smaller junctions in PBEsol, on the same structures and by the same formula. Of those, 53 had a liner or residue, and 81 were drawn at random. It gave no result on 2 more. It hadn't finished 2 more. Our DFT code's whole resistance differed from SIESTA's by a median 1.9%, and by at most 17%.", "adhesion": "Works of adhesion missed our lab check, on 12 similar pairs, nearly all with Cu. Clean cells at 0 K differed from the measurements, most of which were made hot, by 99% of their size on average (10 too high).", "our_tests_of_these_stacks": "In 12 stacks, longer leads with refined k-points moved the resistance by under 4%, but by 9% through graphene. In eight, denser k-points moved the work by under 1%. The structure is far less sure. Nearly tied forms have differed twofold in resistance. In ten such joins a repeat of 1.6 to 2 times the area, with nearly the same amount, changed the resistance by a median 11% and by up to 33%. It changed the work by a median 11% and by up to 43%, except that the weakest join's doubled. Those changes include any misses of the searches. In 12 drawn at random, a search of twice the effort from another seed ended over 0.01 J/m² lower twice and higher twice, by up to 0.09 J/m² (about 4% of a typical work). ", "limits": "A join with foreign atoms is in the lowest form that was found with the conductors' faces free to rearrange, and not as a process would leave it. Leads of one conductor are aligned or twinned, so their clean join has no ordinary grain boundary and little or no resistance, whereas two conductors' has its own. The repeat is too small for wide islands. Semilocal functionals can make an oxide or a halide conduct too well."}, "layers_in_r²SCAN": {"lower Ru": {"crystal": "hcp", "surface_cells": 13, "principal_strains_in_the_plane_percent": [0.4, -1.1], "strain_along_the_normal_percent": 0.2}, "O": {"atoms": {"O": 12}, "atoms_per_nm2": 14.7, "range_of_their_heights_A": 2.76}, "upper NiAl": {"crystal": "CsCl type", "surface_cells": 7, "principal_strains_in_the_plane_percent": [1.1, -0.4], "strain_along_the_normal_percent": -0.4, "least_angle_between_its_closest_rows_and_those_of_the_crystal_below_deg": 0}, "atoms_added_to_the_lower_and_the_upper_lead's_perfect_face": [0, 6]}, "resistance": {"by_method": {"r²SCAN": {"specific_resistance_fOhm_m2": 2.78, "conductance_per_fOhm_m2": 0.281, "perfect_crystal's_ballistic_conductance_per_fOhm_m2": {"lower Ru": 1.69, "upper NiAl": 1.03}, "percent_of_channels_reflected": {"lower Ru": 83.4, "upper NiAl": 72.7}, "percent_that_must_reflect_for_want_of_a_channel_at_the_same_wavevector_of_this_cell": {"lower Ru": 39.0, "upper NiAl": 0.0}, "specific_resistance_by_spin_fOhm_m2": {"up": 5.57, "down": 5.54}, "change_in_the_resistance_on_every_other_k_point_percent": 0.7}, "PBEsol": {"specific_resistance_fOhm_m2": 2.71, "conductance_per_fOhm_m2": 0.2864, "perfect_crystal's_ballistic_conductance_per_fOhm_m2": {"lower Ru": 1.68, "upper NiAl": 1.03}, "percent_of_channels_reflected": {"lower Ru": 83.0, "upper NiAl": 72.3}, "percent_that_must_reflect_for_want_of_a_channel_at_the_same_wavevector_of_this_cell": {"lower Ru": 39.0, "upper NiAl": 0.0}, "specific_resistance_by_spin_fOhm_m2": {"up": 5.41, "down": 5.41}, "change_in_the_resistance_on_every_other_k_point_percent": 0.3}, "LDA": {"specific_resistance_fOhm_m2": 2.7, "conductance_per_fOhm_m2": 0.2874, "perfect_crystal's_ballistic_conductance_per_fOhm_m2": {"lower Ru": 1.69, "upper NiAl": 1.03}, "percent_of_channels_reflected": {"lower Ru": 83.0, "upper NiAl": 72.2}, "percent_that_must_reflect_for_want_of_a_channel_at_the_same_wavevector_of_this_cell": {"lower Ru": 39.0, "upper NiAl": 0.0}, "specific_resistance_by_spin_fOhm_m2": {"up": 5.4, "down": 5.4}, "change_in_the_resistance_on_every_other_k_point_percent": 0.6}}, "range_across_methods_as_percent_of_their_mean": 2.8, "what_it_adds_to_a_via_of_10_by_10_nm_in_r²SCAN_ohm": 27.8, "spin": "r²SCAN's resistance is with spin, and with moments of up to 0.7 μB at or near the join. Without spin the same structure has 2.76 fΩ m² (within 1%). PBEsol and LDA lost those moments, which may be an artefact of r²SCAN, so the value without spin is the one to compare across methods.", "r²SCAN_without_spin": {"specific_resistance_fOhm_m2": 2.76, "conductance_per_fOhm_m2": 0.2825, "perfect_crystal's_ballistic_conductance_per_fOhm_m2": {"lower Ru": 1.69, "upper NiAl": 1.03}, "percent_of_channels_reflected": {"lower Ru": 83.3, "upper NiAl": 72.5}, "percent_that_must_reflect_for_want_of_a_channel_at_the_same_wavevector_of_this_cell": {"lower Ru": 39.0, "upper NiAl": 0.0}, "change_in_the_resistance_on_every_other_k_point_percent": 0.3}}, "adhesion": {"the weakest cut": {"work_of_separation_J_m2": {"r²SCAN": 2.22, "PBEsol": 2.39, "RPBE": 1.48}, "O_atoms_on_each_half": {"lower": 10, "upper": 2}, "outer_layers_of_each_relaxed_half_ending_at_its_face": {"lower": "5 Al + 5 Ni + 2 O (over 0.8 Å) / 8 O + 5 Al + 5 Ni (over 2.1 Å)", "upper": "7 Al + 7 Ni / 7 Al + 7 Ni / 2 O"}, "work_functions_of_the_parted_faces_in_r²SCAN_eV": {"lower half": 4.5, "upper half": 4.96}}}, "other_low_forms": [{"r²SCAN_energy_over_the_given_form_J_m2": 0.025, "atoms_added_to_the_lower_and_the_upper_lead's_perfect_face": [0, 4], "r²SCAN_specific_resistance_fOhm_m2": 2.66}, {"r²SCAN_energy_over_the_given_form_J_m2": 0.038, "r²SCAN_specific_resistance_fOhm_m2": 2.8}], "with_copper_for_comparison": {"Cu(111) | about 15 O atoms per nm² | Cu(111)": {"specific_resistance_fOhm_m2": {"r²SCAN": 2.24, "PBEsol": 2.09, "LAK": 2.35}, "work_of_separation_J_m2": {"r²SCAN": 0.81, "PBEsol": 0.86}, "notes": ["On parting, 12 Cu of the leads moved by over 1 Å (up to 3.9), and the work includes whatever that rebuilding gains."]}}, "bonds_and_charges_in_r²SCAN": {"O": {"its_atoms": {"O": {"atoms": 12, "mean_bader_charge_e": -1.65, "mean_hirshfeld_moment_muB": 0.0}}, "their_neighbours": {"O-O": {"shortest_A": 2.41}, "O-Al": {"shortest_A": 1.77, "within_2.24_A": {"for_each_atom": 2.9, "mean_A": 1.85}}, "O-Ni": {"shortest_A": 1.91, "within_2.35_A": {"for_each_atom": 0.4, "mean_A": 1.98}}, "O-Ru": {"shortest_A": 2.16, "within_2.53_A": {"for_each_atom": 0.5, "mean_A": 2.31}}}, "the_leads'_atoms_within_its_range_of_heights": {"Ni": {"atoms": 9, "mean_bader_charge_e": -0.65, "mean_hirshfeld_moment_muB": 0.22}, "Al": {"atoms": 8, "mean_bader_charge_e": 2.34, "mean_hirshfeld_moment_muB": -0.01}}, "the_leads'_atoms_that_it_touches_beyond_that_range": {"Ru": {"atoms": 6, "mean_bader_charge_e": 0.07, "mean_hirshfeld_moment_muB": 0.0}, "Al": {"atoms": 6, "mean_bader_charge_e": 2.12, "mean_hirshfeld_moment_muB": 0.0}, "Ni": {"atoms": 3, "mean_bader_charge_e": -1.37, "mean_hirshfeld_moment_muB": 0.0}}}, "the leads' deeper relaxed planes": {"lower Ru": {"Ru": {"atoms": 26, "mean_bader_charge_e": 0.01, "mean_hirshfeld_moment_muB": 0.0}}, "upper NiAl": {"Ni": {"atoms": 11, "mean_bader_charge_e": -1.65, "mean_hirshfeld_moment_muB": 0.0}, "Al": {"atoms": 10, "mean_bader_charge_e": 1.94, "mean_hirshfeld_moment_muB": 0.0}}}, "net_bader_charge_e_per_nm2": {"O": -24.2}}, "notes": ["From the bottom up, the repeat's layers of atoms around the O are 13 Ru / 13 Ru / 6 O + 5 Al + 5 Ni / 6 O + 5 Al + 5 Ni (over 1.7 Å) / 7 Al + 7 Ni (over 1.1 Å) / 7 Al + 7 Ni, with 2.1, 2.2, 1.9, 2.1 and 2.0 Å between their mean heights. The plane there that the fewest bonds between the leads' atoms cross has 54% as many as in the lower crystal, counting a bond as fading from 2.72 to 3.03 Å.", "On parting, 3 Al of the leads moved by over 1 Å (up to 2.5), and the work includes whatever that rebuilding gains.", "In PBEsol and LDA: some or all of the moments that the run started with faded.", "The largest moment between the leads is 0.7 μB in r²SCAN, 0.0 μB in PBEsol and 0.0 μB in LDA.", "r²SCAN found moments of up to 0.7 μB in the stack and 0.8 μB in the lower half, counting the slab's far faces.", "PBEsol found moments of up to 0.5 μB in the lower half, counting the slab's far faces.", "RPBE found moments of up to 0.6 μB in the lower half, counting the slab's far faces."], "structure": {"about": "The relaxed slab. Its first 26 atoms and its next 28 are perfect crystal, which the lower and the upper lead continue.", "cell_A": [[7.0849, 0.0, 0.0], [2.4468, 11.5407, 0.0], [0.0, 0.0, 36.0]], "atoms_A": [["Ru", 0.003, 0.0, 8.635], ["Ru", 6.562, 2.663, 8.635], ["Ru", 6.037, 5.327, 8.635], ["Ru", 5.512, 7.99, 8.635], ["Ru", 4.986, 10.653, 8.635], ["Ru", 2.014, 1.776, 8.635], ["Ru", 1.489, 4.439, 8.635], ["Ru", 8.048, 7.102, 8.635], ["Ru", 7.523, 9.765, 8.635], ["Ru", 4.551, 0.888, 8.635], ["Ru", 4.026, 3.551, 8.635], ["Ru", 3.5, 6.214, 8.635], ["Ru", 2.975, 8.878, 8.635], ["Ru", 3.465, 10.357, 6.5], ["Ru", 0.493, 1.479, 6.5], ["Ru", 7.052, 4.143, 6.5], ["Ru", 6.527, 6.806, 6.5], ["Ru", 6.002, 9.469, 6.5], ["Ru", 3.029, 0.592, 6.5], ["Ru", 2.504, 3.255, 6.5], ["Ru", 1.979, 5.918, 6.5], ["Ru", 8.538, 8.581, 6.5], ["Ru", 8.013, 11.245, 6.5], ["Ru", 5.041, 2.367, 6.5], ["Ru", 4.515, 5.03, 6.5], ["Ru", 3.99, 7.694, 6.5], ["Ni", 6.173, 5.306, 25.26], ["Ni", 3.835, 8.603, 25.26], ["Ni", 6.136, 0.36, 25.26], ["Ni", 3.799, 3.657, 25.26], ["Ni", 8.546, 6.954, 25.26], ["Ni", 6.209, 10.252, 25.26], ["Ni", 1.425, 2.008, 25.26], ["Al", 6.191, 7.779, 25.26], ["Al", 3.854, 11.076, 25.26], ["Al", 6.154, 2.833, 25.26], ["Al", 3.817, 6.13, 25.26], ["Al", 8.565, 9.427, 25.26], ["Al", 3.781, 1.184, 25.26], ["Al", 1.443, 4.481, 25.26], ["Ni", 5.004, 6.954, 27.277], ["Ni", 2.667, 10.252, 27.277], ["Ni", 4.967, 2.008, 27.277], ["Ni", 2.63, 5.306, 27.277], ["Ni", 7.378, 8.603, 27.277], ["Ni", 2.594, 0.36, 27.277], ["Ni", 7.341, 3.657, 27.277], ["Al", 5.022, 9.427, 27.277], ["Al", 7.323, 1.184, 27.277], ["Al", 4.986, 4.481, 27.277], ["Al", 2.648, 7.779, 27.277], ["Al", 7.396, 11.076, 27.277], ["Al", 2.612, 2.833, 27.277], ["Al", 7.36, 6.13, 27.277], ["Ru", 3.506, 10.356, 14.984], ["Ru", 0.427, 1.517, 14.995], ["Ru", 7.046, 4.105, 15.025], ["Ru", 6.554, 6.809, 14.976], ["Ru", 6.004, 9.463, 14.999], ["Ru", 2.982, 0.653, 14.954], ["Ru", 2.471, 3.207, 15.004], ["Ru", 2.001, 5.907, 15.004], ["Ru", 8.561, 8.556, 14.98], ["Ru", 8.046, 11.267, 15.036], ["Ru", 5.005, 2.371, 15.044], ["Ru", 4.529, 4.965, 14.984], ["Ru", 3.994, 7.738, 14.998], ["Ru", 0.005, -0.008, 12.915], ["Ru", 6.542, 2.67, 12.88], ["Ru", 6.039, 5.327, 12.925], ["Ru", 5.509, 7.991, 12.945], ["Ru", 4.996, 10.64, 12.916], ["Ru", 1.986, 1.792, 12.876], ["Ru", 1.486, 4.446, 12.924], ["Ru", 8.06, 7.101, 12.926], ["Ru", 7.522, 9.758, 12.944], ["Ru", 4.546, 0.891, 12.889], ["Ru", 4.01, 3.544, 12.88], ["Ru", 3.502, 6.222, 12.943], ["Ru", 2.973, 8.881, 12.926], ["Ru", 3.466, 10.355, 10.77], ["Ru", 0.479, 1.476, 10.766], ["Ru", 7.051, 4.149, 10.773], ["Ru", 6.528, 6.815, 10.776], ["Ru", 6.005, 9.468, 10.764], ["Ru", 3.022, 0.587, 10.769], ["Ru", 2.492, 3.261, 10.768], ["Ru", 1.979, 5.923, 10.77], ["Ru", 8.54, 8.583, 10.77], ["Ru", 8.013, 11.238, 10.777], ["Ru", 5.032, 2.369, 10.772], ["Ru", 4.512, 5.04, 10.774], ["Ru", 3.994, 7.697, 10.774], ["Ni", 4.805, 2.435, 19.194], ["Ni", 6.946, 3.888, 19.248], ["Ni", 3.172, 4.367, 17.172], ["Ni", 2.327, 3.225, 19.187], ["Ni", 7.395, 1.527, 19.276], ["Ni", 0.908, 2.915, 17.201], ["Ni", 5.525, 3.787, 17.19], ["Al", 4.655, 9.298, 18.523], ["Al", 7.143, 8.327, 18.198], ["Al", 1.376, 0.633, 17.2], ["Al", 2.577, 7.235, 18.27], ["Al", 4.939, 6.302, 17.041], ["Al", 8.924, 10.224, 17.219], ["Al", 5.393, 0.22, 19.325], ["Ni", 1.536, 1.911, 21.301], ["Ni", 6.098, 5.22, 21.326], ["Ni", 3.811, 8.533, 21.594], ["Ni", 6.293, 0.288, 21.436], ["Ni", 3.79, 3.644, 21.306], ["Ni", 8.382, 6.876, 21.366], ["Ni", 6.438, 10.287, 21.368], ["Al", 1.369, 4.431, 21.1], ["Al", 6.075, 7.724, 21.094], ["Al", 3.871, 10.984, 20.798], ["Al", 6.2, 2.744, 21.216], ["Al", 3.696, 6.165, 21.23], ["Al", 8.64, 9.256, 20.474], ["Al", 3.898, 1.236, 21.311], ["Ni", 7.349, 3.642, 23.259], ["Ni", 4.968, 6.958, 23.204], ["Ni", 2.71, 10.25, 23.222], ["Ni", 5.034, 2.026, 23.289], ["Ni", 2.549, 5.249, 23.176], ["Ni", 7.429, 8.641, 23.069], ["Ni", 2.587, 0.322, 23.196], ["Al", 7.301, 6.12, 23.269], ["Al", 5.098, 9.445, 23.262], ["Al", 0.303, 1.191, 23.3], ["Al", 4.954, 4.479, 23.27], ["Al", 2.569, 7.721, 23.301], ["Al", 7.437, 11.086, 23.304], ["Al", 2.622, 2.811, 23.272], ["O", 6.63, 6.81, 17.28], ["O", 3.289, 9.328, 19.894], ["O", 3.583, 10.392, 17.437], ["O", 6.063, 9.555, 17.283], ["O", 8.02, 10.052, 18.868], ["O", 3.653, 6.253, 19.415], ["O", 2.037, 5.917, 17.226], ["O", 5.827, 8.181, 19.404], ["O", 5.281, 10.67, 19.675], ["O", 4.057, 7.805, 17.442], ["O", 8.646, 8.457, 17.135], ["Ni", 3.463, 2.075, 17.122], ["Al", 7.504, 5.222, 17.354], ["O", 8.391, 7.643, 19.473], ["Ni", 5.961, 1.285, 17.205], ["Al", 4.603, 4.718, 19.268], ["Al", 6.439, 11.3, 16.996], ["Ni", 2.84, 0.966, 19.143]]}, "run_times": ["r²SCAN relaxation of a bulk crystal, in our DFT code, 2 runs (2 atoms): 10 to 13 s each on 8 vCPUs (AMD EPYC).", "r²SCAN relaxation of the bulk crystals on their common plane lattice, in our DFT code (2 atoms): 150 s on 16 vCPUs (Intel Xeon).", "search for the stack's forms with the learned potentials PET-MAD-XS and PET-MAD, 7 runs (151 to 153 atoms): 2,406 to 7,856 s each on 16 vCPUs (AMD EPYC, Intel Xeon).", "r²SCAN relaxation of the stack, in our DFT code, 16 runs (147 to 155 atoms): 239 to 2,912 s each on 32 vCPUs (AMD EPYC, Intel Xeon).", "r²SCAN single point of a strained bulk crystal, in our DFT code, 2 runs (2 atoms): 56 to 154 s each on 16 vCPUs (Intel Xeon).", "r²SCAN single point, in our DFT code, 8 runs (95 to 153 atoms): 95 to 206 s each on one H100.", "search for the weakest cut with the learned potentials PET-MAD-XS and PET-MAD, 2 runs (153 atoms): 1,072 to 1,495 s each on 16 vCPUs (AMD EPYC).", "r²SCAN relaxation of one of the parted halves, in our DFT code, 12 runs (58 to 95 atoms): 147 to 675 s each on 16 vCPUs (AMD EPYC, Intel Xeon).", "r²SCAN single point, in our DFT code, in which at least one calculation stopped for want of memory: 1,109 s on 16 vCPUs (Intel Xeon).", "r²SCAN relaxation of one of the parted halves, in our DFT code (95 atoms): 38 s on one H100.", "PBEsol relaxation of a bulk crystal, in our DFT code (2 atoms): 8 s on 16 vCPUs (AMD EPYC).", "PBEsol relaxation of a bulk crystal, in our DFT code (2 atoms): 11 s on 8 vCPUs (AMD EPYC).", "PBEsol single point, in our DFT code, 2 runs (95 to 153 atoms): 25 to 42 s each on one H100.", "RPBE relaxation of a bulk crystal, in our DFT code (2 atoms): 6 s on 16 vCPUs (AMD EPYC).", "RPBE relaxation of a bulk crystal, in our DFT code (2 atoms): 12 s on 8 vCPUs (AMD EPYC).", "RPBE single point, in our DFT code, 2 runs (95 to 153 atoms): 26 to 56 s each on one H100.", "r²SCAN single point, in our DFT code (58 atoms): 1,496 s on 16 vCPUs (Intel Xeon).", "PBEsol single point, in our DFT code (58 atoms): 210 s on 16 vCPUs (AMD EPYC 9R45).", "RPBE single point, in our DFT code (58 atoms): 474 s on 16 vCPUs (AMD EPYC).", "r²SCAN transmission in our DFT code, 4 runs (286 to 288 atoms): 163 to 517 s each on one H100.", "PBEsol transmission in our DFT code (288 atoms): 314 s on one H100.", "LDA transmission in our DFT code (288 atoms): 412 s on one H100."]}